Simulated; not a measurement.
{"formula": "LiBa4Y2Cu5O14", "space_group": "Fmm2", "property": "relaxed structure and formation energy", "method": {"name": "r²SCAN", "program": "dft", "known_error": "On oxides and halides in our tests, it missed measured formation enthalpies by 0.07 eV per atom and volumes by 1% on average. Its competing phases and elements may have used any of our builds. Put on one zero, their energies agreed within 0.13 meV per atom in nine of ten, but about one magnetic run in fifty ended in another state."}, "notes": ["A learned potential took the relaxation's first steps, and DFT finished it. No distortion of lower symmetry was looked for, except any that an order of spins or orbitals brings, so the crystal may be unstable against one.", "The hull is built from a list of measured and predicted phases of these elements, in the same method. Most of those were relaxed by a learned potential and then loosely by DFT, which in a few left the potential's cell as it was.", "In our tests the cohesive energies of 22 transition metals missed by 0.4 eV per atom on average, and a compound carries its elements' errors in proportion.", "The states at the Fermi level are averaged over about 0.1 eV.", "A label such as Ba1 counts that element's sites, in the structure's order.", "Our list of phases has no other structure of this formula, so none was compared.", "The relaxed crystal is itself among the listed phases, one from the Materials Project.", "Without a U, r²SCAN can turn an insulating oxide or halide with moments into a metal.", "r²SCAN can give a metal moments that are too large, or that the real one lacks, and can choose the wrong order."], "values": {"formation_energy_eV_per_atom": -2.135, "energy_above_hull_meV_per_atom": 7, "cohesive_energy_eV_per_atom": 5.1, "band_gap_eV": 0.0, "states_at_fermi_level_per_eV_per_atom": 0.19, "unenhanced_sommerfeld_coefficient_mJ_per_K2_per_mol_of_atoms": 0.46, "density_g_per_cm3": 6.18, "volume_Å3_per_atom": 13.19, "magnetic_order": "ferrimagnetic", "kind_of_order_is_decided_in_this_method": true, "net_moment_μB_per_formula_unit": 0.02, "dimensions_of_bonding": 3, "is_polar": true, "nearest_neighbours_Å": {"Cu–O": 1.82, "Li–O": 2.0, "Y–O": 2.35, "Ba–O": 2.72}, "neighbours": {"Li": "5 O (1 at 2.00, 2 at 2.05 and 2 at 2.10 Å) [LiO₅ square pyramid]", "Ba1 and Ba2": "10 O at 2.72 to 2.98 Å", "Y": "8 O at 2.35 to 2.43 Å [YO₈ cube]", "Cu1 and Cu4": "4 O at 1.82 to 1.93 Å [CuO₄ square]", "Cu2 and Cu5": "5 O (4 at 1.92 to 1.95 and 1 at 2.24 to 2.29 Å) [CuO₅ square pyramid]", "Cu3": "5 O (4 at 1.84 and 1 at 2.52 Å) [CuO₄ square]", "O1": "1 Cu at 1.85 Å, 1 Li at 2.00 Å and 4 Ba at 2.73 Å", "O2 and O3": "2 Cu (1 at 1.82 to 1.84 and 1 at 2.29 to 2.52 Å) and 4 Ba at 2.73 to 2.74 Å", "O4": "2 Cu at 1.84 and 2.24 Å (180° apart) and 4 Ba at 2.72 Å", "O5 and O8": "1 Cu at 1.84 Å, 1 Li at 2.05 to 2.10 Å, 2 Y at 2.35 to 2.37 Å and 2 Ba at 2.96 to 2.98 Å", "O6": "2 Cu at 1.93 Å (180° apart) and 4 Ba (2 at 2.85 and 2 at 2.88 Å)", "O7 and O9": "2 Cu at 1.92 to 1.95 Å (164° apart), 2 Y at 2.41 to 2.43 Å and 2 Ba at 2.96 to 2.97 Å"}, "shortest_distances_of_other_pairs_Å": {"Y–Cu": 3.09, "Li–Ba": 3.2, "Cu–Cu": 3.22, "Li–Y": 3.33, "Ba–Cu": 3.36, "Ba–Y": 3.63, "Li–Cu": 3.69, "Ba–Ba": 3.81, "Y–Y": 3.81}, "lowest_mixture_of_other_formulas": [{"formula": "Ba2Cu3O6", "space_group": "P2/m", "share_of_atoms": 0.47, "formation_energy_eV_per_atom": -1.609, "structure_is_from": "Alexandria"}, {"formula": "Ba4YCu3O9", "space_group": "Pm-3n", "share_of_atoms": 0.291, "formation_energy_eV_per_atom": -2.271, "structure_is_from": "the Materials Project"}, {"formula": "Y2O3", "space_group": "Ia-3", "share_of_atoms": 0.15, "formation_energy_eV_per_atom": -3.871, "structure_is_from": "the Materials Project"}, {"formula": "Li3CuO3", "space_group": "P4_2/mnm", "share_of_atoms": 0.09, "formation_energy_eV_per_atom": -1.626, "structure_is_from": "the Materials Project"}], "energy_above_that_mixture_meV_per_atom": 7}, "structure": {"cell": {"a": 7.616, "b": 7.723, "c": 23.316}, "sites": [["Li", "4a", 0, 0, 0], ["Ba", "8b", 0.25, 0.25, 0.0731], ["Ba", "8b", 0.25, 0.25, 0.2568], ["Y", "8b", 0.25, 0.25, 0.4172], ["Cu", "4a", 0, 0, 0.1651], ["Cu", "4a", 0, 0, 0.3424], ["Cu", "4a", 0, 0, 0.4807], ["Cu", "4a", 0, 0, 0.6666], ["Cu", "4a", 0, 0, 0.8417], ["O", "4a", 0, 0, 0.0858], ["O", "4a", 0, 0, 0.244], ["O", "4a", 0, 0, 0.5887], ["O", "4a", 0, 0, 0.7457], ["O", "8c", 0, 0.2381, 0.476], ["O", "8c", 0, 0.2498, 0.1657], ["O", "8c", 0, 0.2496, 0.8538], ["O", "8d", 0.2413, 0, 0.4758], ["O", "8d", 0.2499, 0, 0.8536]], "relaxed_in": "r²SCAN", "before_relaxation": {"source": "a calculated one from the Materials Project", "space_group": "Cm", "cell": {"a": 7.717, "b": 7.849, "c": 12.507, "beta": 107.95}, "sites": [["Li", "2a", 0, 0, 0], ["Ba", "4b", 0.0118, 0.2507, 0.5188], ["Ba", "4b", 0.3252, 0.2499, 0.1496], ["Y", "4b", 0.1701, 0.2492, 0.8394], ["Cu", "2a", 0.1691, 0, 0.3341], ["Cu", "2a", 0.3468, 0, 0.6902], ["Cu", "2a", 0.4822, 0, 0.9651], ["Cu", "2a", 0.6694, 0, 0.337], ["Cu", "2a", 0.847, 0, 0.6912], ["O", "2a", 0.0917, 0, 0.1757], ["O", "2a", 0.1079, 0, 0.7135], ["O", "2a", 0.2356, 0, 0.9553], ["O", "2a", 0.2516, 0, 0.492], ["O", "2a", 0.5925, 0, 0.1817], ["O", "2a", 0.6087, 0, 0.7138], ["O", "2a", 0.7202, 0, 0.9552], ["O", "2a", 0.7528, 0, 0.4941], ["O", "4b", 0.1565, 0.2498, 0.3356], ["O", "4b", 0.3574, 0.2507, 0.7154], ["O", "4b", 0.4779, 0.2394, 0.956]]}}, "notes_on_the_results": {"notes": ["The crystal's relaxation began in space group Cm with 26 atoms in the primitive cell, and ended within 0.03 Å of the higher symmetry of space group Fmm2.", "Through its 5 O, Li shares faces with 4 Ba, edges with 4 Y, and corners with 5 Cu. Through its 10 O, Ba1 shares faces with 2 Li, 4 Ba, 1 Y and 2 Cu, edges with 1 Ba and 4 Cu, and corners with 6 Ba and 4 Y. Through its 10 O, Ba2 shares faces with 4 Ba, 1 Y and 4 Cu, edges with 1 Ba and 4 Cu, and corners with 6 Ba and 4 Y. Through its 8 O, Y shares faces with 2 Ba, edges with 2 Li, 4 Y and 6 Cu, and corners with 8 Ba. Through its 4 to 5 O, each Cu shares faces with 0 to 4 Ba, edges with 0 to 8 Ba and 0 to 4 Y, and corners with 0 to 4 Li and 1 to 5 Cu (Cu–O–Cu 164 to 180°).", "The formation energy is relative to bcc Li, bcc Ba, hcp Y (ferromagnetic in r²SCAN, unlike the real metal; the moments lower that metal by about 40 meV per Y atom), fcc Cu and O₂ molecules.", "Its opposed Cu moments are equal, as in an antiferromagnet, and it counts as ferrimagnetic only because no symmetry relates their sites."]}, "run_times": {"relaxation_and_ground_state": ["The learned potential PET-MAD, first guess at the structure, which DFT may not use (26 atoms): 16 s on 4 vCPUs (AMD EPYC).", "r²SCAN single point (26 atoms, 24 k-points, spin-polarised): 17 min on 4 vCPUs (Intel Xeon).", "r²SCAN single point (52 atoms, 32 k-points, spin-polarised, light settings): 2.8 min on 16 vCPUs (Intel Xeon).", "r²SCAN relaxation, 6 runs: from 87 s (26 atoms, 243 k-points, spin-polarised, 3 steps) to 6.5 min (52 atoms, 64 k-points, spin-polarised, 10 steps) on 16 vCPUs, summing to 19 min.", "r²SCAN single point (26 atoms, 60 k-points, light settings): 49 s on 4 vCPUs (Intel Xeon).", "r²SCAN single point, 14 runs (spin-polarised): from 11 s (26 atoms, 60 k-points, light settings) to 7.2 min (52 atoms, 162 k-points) on 16 vCPUs, summing to 19 min.", "r²SCAN single point with band energies (26 atoms, 324 k-points, bands at 164 k-points, spin-polarised): 5.1 min on 16 vCPUs (Intel Xeon).", "Together these used 13 vCPU-hours."]}}